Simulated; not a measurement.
{"what": "The least recoil energy that knocks SiF off a surface, as in sputtering and in the ion step of plasma atomic layer etching", "surface": "α-cristobalite SiO₂(101) with 4.9 single silanols per nm², then modified (added HF: 1 in the cell, or 0.6 per nm²)", "kick": "It's given to the group SiF, led by its Si, along the outward normal. All its atoms get the same velocity, whereas a real collision usually hits one. Of a recoil of the Si alone, only 60% would be the motion of the group as a whole, so its threshold could be quite different.", "series": "Other records change the material, its ending, the modifier, its coverage, the kicked atoms or the angle.", "method": "Born–Oppenheimer molecular dynamics in plane-wave PAW DFT, with r²SCAN in VASP, a cutoff of 400 eV and no dipole correction. It has Γ alone, Gaussian smearing of 0.08 eV, whose free energy it follows, and the PAW files F, H, O and Si.", "search": "The kicked atoms are given one common velocity, and the rest start still, at 0 K. Velocity Verlet moves them on VASP's forces, with no thermostat and a time step that keeps each move under about 0.1 Å. As bonds stretch, the electrons are solved again from spin-polarised starts, and a lower state is taken. A trial near the threshold then goes back to about where that state became the lower. The energy that it still gains is added to the outward motion of the kicked atoms and their ligands. A trial ends once the leading atom has turned back, or has come clear, with whatever it carries, by 2.5 Å more than the covalent radii's sum and at least 4 Å, or by 0.8 Å less once it's over the whole slab and pulled by under 0.2 eV/Å. One that does neither in 1.6 ps or 700 steps, or that nears the slab's next image, counts as not leaving. One that is clear counts as leaving if it has energy to spare. That is its kinetic energy along the normal, less the binding that remains and the numerical drift of the total energy, of which a hot molecule, or one with atoms that weren't kicked, is charged only its rise's share. The binding comes from the slab and the fragment calculated apart, each neutral and as it stands. Kicks are tried until one that takes it off and one that doesn't lie within 6%. That assumes that a stronger kick never does less, which can fail where the atom runs into others or can take them with it. Where that seemed likely, a weaker kick was tried too.", "limits": "This is one site and one direction, and counts only the first flight. What leaves is taken to be neutral, and the electrons stay in their lowest state that was found. Their total spin is free to change, which a real flight may be too quick for, and would then cost more. There are no vibrations, which would spread the threshold, and no spin–orbit coupling, which would lower it for a heavy open-shell atom. It isn't the ion energy at which sputtering begins, since an ion passes on only part of its energy, and that has to be turned outwards.", "check_against_measurements": "Three thresholds in r²SCAN were checked against electron-beam damage. A threshold's largest part is the energy to free an atom, which was checked by 24 elements' cohesive energies, without zero-point or spin–orbit terms. In r²SCAN those are a mean of 0.36 eV (6%) off, and the differences between elements 0.51 eV (25%), of which 94% have the right sign. The three thresholds meet the marks that were set beforehand, and those differences miss theirs, of 20%. Neither check has a surface of this sort, so it's unchecked.", "slab": "FH₁₇O₆₄Si₃₂, over 163 Å². The slab was cut from the bulk crystal, with two sheets of tetrahedra. Its lowest layers are held at the bulk's places, and their cut bonds are capped with H. Its top was annealed with the learned potential PET-MAD-S 1.6, and r²SCAN+rVV10 then chose among several forms. The modified layer is the lowest, in r²SCAN+rVV10 in our DFT code, of those that learned potentials proposed after 3,125 trial structures. A plasma leaves a layer that is less ordered, and often thicker. Its lattice is r²SCAN+rVV10's, from our DFT code. Its free atoms were relaxed in r²SCAN in VASP, to a largest force of 0.04 eV/Å.", "threshold_in_r²SCAN": {"eV": 27.5, "between_eV": [27.06, 27.94], "found": "as the middle of those two kicks, to within 1.6%", "the_Si_leaves_just_above_it_as": "SiF", "ratio_to_the_frozen_removal_energy": 1.69}, "doubts": ["Some of these results are doubtful; see the notes after them."], "the_kicked_atoms": {"about": "In r²SCAN, before the kick. Bonds are judged by distance, up to 1.25 times the covalent radii's sum, but none is counted between a compound's cations, and only one for an H on a non-metal. Bader's charges scatter by about 0.1 e between like atoms.", "kicked_mass_Da": 47.1, "depth_of_the_Si_under_the_highest_atom_Å": 3.13, "bonds_to_the_rest_Å": {"Si–O": [1.6, 1.6, 1.6]}, "bonds_within_the_group_Å": {"Si–F": [1.6]}, "Bader_charges_e": {"the_kicked_Si": 3.25, "the_whole_group": 2.4, "mean_of_the_atoms_that_hold_it": {"O": -1.62}}, "the_slab's_gap_on_these_k_points_eV": 6.52}, "frozen_removal_energy": {"about": "The energy to take the kicked atoms far away with every atom frozen, theirs and the slab's, as single points on the r²SCAN structure. The slab and the free atoms are each neutral, and each the lowest that a few starting spins led to. The other methods start from r²SCAN's electronic states, and only rVV10 has long-range dispersion. Nothing relaxes, so it's more than a desorption energy.", "eV": {"r²SCAN": 16.27, "r²SCAN+rVV10": 16.46, "PBEsol": 16.44, "RPBE": 14.77, "HSE06": 16.07}, "the_methods": "agree that it costs energy", "spread_eV": 1.7, "spread_%_of_r²SCAN's": 10.4, "moments_in_r²SCAN_μB": {"free SiF": 1, "the slab that is left": 3.0}}, "trials_in_r²SCAN": [{"kick_eV": 23.07, "outcome": "the Si turned back", "kicked_atoms_that_tore_off_the_Si": ["F"], "others_that_flew_clear_and_were_taken_out": ["F, with 0.46 eV along the normal"], "after_fs": 102, "steps_calculated": 87, "highest_rise_of_the_group's_centre_Å": 3.49, "gained_by_changes_of_spin_state_eV": 0.02, "drift_of_the_total_energy_%_of_the_kick": 0.5}, {"kick_eV": 27.06, "outcome": "the Si turned back", "kicked_atoms_that_tore_off_the_Si": ["F"], "others_that_flew_clear_and_were_taken_out": ["F, with 0.47 eV along the normal"], "after_fs": 110, "steps_calculated": 91, "highest_rise_of_the_group's_centre_Å": 4.29, "gained_by_changes_of_spin_state_eV": 0.02, "drift_of_the_total_energy_%_of_the_kick": 0.0}, {"kick_eV": 27.94, "outcome": "SiF leaves", "after_fs": 118, "steps_calculated": 98, "highest_rise_of_the_group's_centre_Å": 5.69, "kinetic_energy_along_the_normal_eV": 1.87, "binding_that_remains_eV": 0.75, "spare_eV": 1.03, "gained_by_changes_of_spin_state_eV": 0.02, "drift_of_the_total_energy_%_of_the_kick": 0.5}, {"kick_eV": 28.84, "outcome": "SiF leaves", "after_fs": 96, "steps_calculated": 86, "highest_rise_of_the_group's_centre_Å": 5.62, "kinetic_energy_along_the_normal_eV": 4.21, "binding_that_remains_eV": 0.34, "spare_eV": 3.75, "gained_by_changes_of_spin_state_eV": 0.06, "drift_of_the_total_energy_%_of_the_kick": 0.5}], "the_slowest_flight_that_left": {"about": "In r²SCAN, after the kick of 27.94 eV. The rise, the kinetic energy and the pull are along the normal, for the centre of mass of the kicked atoms with any ligands that hung on them, less any that have broken away. Their moment is that within the PAW spheres, which hold only part of it.", "columns": ["fs", "rise_Å", "kinetic_energy_eV", "the_cell's_potential_energy_eV", "pull_back_eV_per_Å", "moment_μB"], "rows": [[5.08, 0.53, 24.88, 2.95, 10.21, 0.0], [10.34, 1.03, 18.93, 7.88, 12.56, 0.0], [16.95, 1.56, 13.13, 11.91, 7.87, 0.3], [24.15, 2.05, 9.84, 13.97, 5.6, 0.25], [32.2, 2.53, 7.75, 15.61, 3.51, 0.07], [41.64, 3.03, 6.1, 17.2, 3.09, 0.01], [52.11, 3.52, 4.66, 18.79, 2.77, 0.01], [64.11, 4.01, 3.46, 19.51, 2.02, 0.04], [79.04, 4.53, 2.68, 21.61, 1.14, 0.04], [93.93, 5.0, 2.2, 23.13, 0.86, 0.16], [111.93, 5.52, 1.91, 21.22, 0.28, 0.21]], "hardest_pull_eV_per_Å": 12.59, "at_a_rise_of_Å": 0.95, "as_SiF_comes_clear": {"angle_from_the_normal_deg": 36, "kinetic_energy_of_its_sideways_motion_eV": 0.98, "kinetic_energy_of_its_rotation_and_vibration_eV": 1.98, "kinetic_energy_of_the_slab_eV": 3.26, "largest_move_of_an_atom_of_the_slab_Å": 2.74}}, "tests_of_the_method": {"The frozen removal energy in r²SCAN on a shifted 2×2 mesh": {"eV": 16.27, "difference_eV": 0.0, "difference_%": 0.0}}, "structure": {"about": "In Å, with atoms counted from 0.", "cell": [[12.857, 0.0, 0.0], [-2.052, 12.692, 0.0], [0.0, 0.0, 23.5]], "symbols": ["O", "O", "O", "O", "Si", "Si", "Si", "Si", "O", "O", "O", "O", "Si", "Si", "Si", "Si", "O", "O", "O", "O", "O", "O", "O", "O", "Si", "Si", "Si", "Si", "O", "O", "O", "O", "H", "H", "H", "H", "H", "H", "H", "H", "Si", "Si", "Si", "Si", "O", "O", "O", "O", "O", "O", "O", "O", "O", "O", "O", "O", "O", "O", "O", "O", "Si", "Si", "Si", "Si", "O", "O", "O", "O", "Si", "Si", "Si", "Si", "O", "O", "O", "O", "O", "O", "O", "O", "Si", "Si", "Si", "Si", "O", "O", "O", "O", "Si", "Si", "Si", "Si", "O", "O", "O", "O", "O", "O", "O", "O", "H", "O", "O", "O", "O", "H", "H", "H", "H", "H", "H", "F", "H", "H"], "positions": [[7.535, 10.621, 3.332], [5.86, 1.102, 3.332], [11.262, 7.448, 3.332], [2.133, 4.275, 3.332], [8.264, 12.061, 3.355], [6.589, 2.542, 3.355], [-0.866, 8.888, 3.355], [2.862, 5.715, 3.355], [9.266, 0.518, 3.774], [5.539, 3.691, 3.774], [10.942, 10.037, 3.774], [1.812, 6.864, 3.774], [3.929, 9.813, 3.843], [2.254, 0.294, 3.843], [7.656, 6.64, 3.843], [11.383, 3.467, 3.843], [5.402, 9.162, 3.898], [1.675, 12.335, 3.898], [9.129, 5.989, 3.898], [0.0, 2.816, 3.898], [4.058, 11.358, 4.29], [2.383, 1.84, 4.29], [7.785, 8.186, 4.29], [11.512, 5.013, 4.29], [6.907, 9.536, 4.345], [5.232, 0.017, 4.345], [10.634, 6.363, 4.345], [1.505, 3.19, 4.345], [9.48, 12.096, 4.414], [7.806, 2.577, 4.414], [0.351, 8.923, 4.414], [4.078, 5.75, 4.414], [8.755, 12.333, 2.0], [7.08, 2.814, 2.0], [-0.375, 9.16, 2.0], [3.353, 5.987, 2.0], [3.405, 9.703, 2.474], [1.73, 0.184, 2.474], [7.132, 6.53, 2.474], [10.859, 3.357, 2.474], [9.105, 1.719, 4.858], [5.377, 4.891, 4.855], [10.785, 11.239, 4.856], [1.645, 8.065, 4.851], [2.955, 9.012, 4.864], [-0.775, 12.198, 4.859], [6.676, 5.851, 4.862], [10.406, 2.675, 4.858], [6.885, 10.124, 5.851], [5.26, 0.649, 5.827], [10.634, 6.996, 5.832], [1.538, 3.823, 5.827], [8.935, 1.16, 6.364], [5.202, 4.328, 6.362], [10.646, 10.673, 6.365], [1.411, 7.502, 6.347], [5.5, 8.545, 7.452], [1.847, 11.636, 7.275], [9.185, 5.351, 7.271], [0.09, 2.153, 7.24], [6.295, 9.959, 7.342], [4.63, 0.39, 7.285], [9.996, 6.752, 7.291], [0.879, 3.565, 7.271], [5.302, 11.173, 7.693], [3.575, 1.565, 7.63], [8.998, 7.958, 7.688], [-0.14, 4.763, 7.623], [9.42, 1.371, 7.9], [5.671, 4.488, 7.905], [11.138, 10.887, 7.898], [1.915, 7.659, 7.875], [10.888, 0.752, 8.143], [7.147, 3.899, 8.152], [-0.246, 10.293, 8.166], [3.385, 6.999, 8.011], [2.09, 9.205, 8.301], [-1.633, 12.451, 8.278], [5.769, 6.053, 8.318], [9.545, 2.94, 8.265], [4.892, 7.39, 8.386], [1.31, 10.616, 8.422], [8.687, 4.297, 8.404], [12.431, 1.126, 8.389], [7.514, 9.998, 8.402], [5.789, 0.456, 8.405], [11.171, 6.744, 8.401], [2.039, 3.567, 8.398], [5.055, 12.309, 8.838], [3.349, 2.696, 8.769], [8.816, 9.127, 8.795], [-0.376, 5.875, 8.776], [8.378, 0.618, 8.872], [4.624, 3.689, 8.838], [10.097, 10.101, 8.848], [0.894, 6.876, 8.85], [6.188, 9.844, 11.512], [1.566, 11.287, 9.884], [8.885, 4.969, 9.876], [-0.207, 1.82, 9.851], [0.692, 1.77, 10.213], [4.706, 11.666, 10.27], [3.0, 2.0, 10.198], [8.536, 8.515, 10.279], [-0.711, 5.151, 10.194], [5.337, 11.055, 10.74], [8.635, 7.565, 10.424], [3.404, 1.147, 10.409], [-0.402, 4.245, 10.328], [7.064, 9.565, 11.194], [2.48, 11.283, 10.214], [4.93, 7.91, 9.895], [9.783, 4.949, 10.241], [5.63, 9.074, 11.328]], "held_atoms": [0, 1, 2, 3, 4, 5, 6, 7, 8, 9, 10, 11, 12, 13, 14, 15, 16, 17, 18, 19, 20, 21, 22, 23, 24, 25, 26, 27, 28, 29, 30, 31, 32, 33, 34, 35, 36, 37, 38, 39], "kicked_atoms": [80, 111], "direction_of_the_kick": [0, 0, 1], "moves_of_over_0.2_Å_by_the_end_of_the_trial_at_27.94_eV": {"Si 41": [-0.05, 0.26, 0.4], "O 53": [-0.14, 0.85, 0.55], "O 55": [0.41, 0.03, 0.12], "O 56": [0.36, 0.24, 0.81], "O 65": [-0.21, -0.07, -0.07], "Si 69": [-0.28, 0.35, 0.63], "Si 71": [0.13, 0.11, 0.28], "O 72": [-0.1, 0.31, 0.1], "O 73": [-0.13, 0.81, 0.56], "O 75": [-0.18, 0.48, 1.19], "O 78": [-0.77, -0.29, 1.5], "O 79": [-0.6, 0.06, -0.04], "Si 80": [-0.28, -1.37, 5.74], "Si 82": [-0.07, 0.23, 0.18], "O 84": [0.25, 0.32, -0.1], "O 93": [0.0, -0.29, -0.08], "O 96": [0.61, 0.52, 0.24], "O 97": [-0.1, 0.19, 0.01], "O 98": [0.41, 0.11, 0.07], "O 102": [-0.23, -0.2, -0.09], "H 106": [-0.4, 0.04, -0.22], "H 107": [-0.26, -0.24, -0.17], "H 109": [0.17, 0.05, 0.1], "F 111": [-0.44, -2.59, 5.61], "H 112": [0.47, 0.19, -0.18], "H 113": [1.87, 1.9, 0.66]}}, "notes_on_the_results": {"doubts": ["A kick of 23.07 eV already tears F off the Si, which stays. So the kick that the Si needs doesn't show how strongly it's held."]}, "run_times": ["r²SCAN relaxation in VASP (114 atoms): 724 s on 32 vCPUs (Intel Xeon).", "single point in VASP (r²SCAN), 6 runs (112 to 114 atoms): 62 to 1,392 s each on 32 vCPUs (AMD EPYC, Intel Xeon).", "single points of a free atom or molecule in VASP, in several spin states (r²SCAN), 3 runs (2 atoms): 35 to 56 s each on 16 vCPUs (Intel Xeon).", "a leg of a r²SCAN trajectory in VASP, 18 runs (114 atoms): 442 to 6,483 s each on 32 vCPUs (AMD EPYC, Intel Xeon).", "single points in VASP (r²SCAN, r²SCAN+rVV10, PBEsol, RPBE), 2 runs (112 to 114 atoms): 155 to 363 s each on 32 vCPUs (AMD EPYC).", "single points of a free atom or molecule in VASP, in several spin states (r²SCAN, r²SCAN+rVV10, PBEsol, RPBE) (2 atoms): 171 s on 16 vCPUs (AMD EPYC).", "r²SCAN single point in VASP, with Bader's charges by critic2 (114 atoms): 139 s on 32 vCPUs (AMD EPYC).", "single points in VASP (r²SCAN, HSE06), 2 runs (112 to 114 atoms): 359 to 1,217 s each on 32 vCPUs (AMD EPYC).", "single points of a free atom or molecule in VASP, in several spin states (r²SCAN, HSE06) (2 atoms): 54 s on 16 vCPUs (Intel Xeon)."]}